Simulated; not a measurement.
{"formula": "Ca2MgIn6", "space_group": "P-3m1", "property": "relaxed structure and formation energy", "method": {"name": "r²SCAN", "program": "dft", "known_error": "On alloys and other crystals with few anions or none in our tests, it missed measured formation enthalpies by 0.05 eV per atom and volumes by 1.5% on average. Its competing phases and elements may have used any of our builds. Put on one zero, their energies agreed within 0.13 meV per atom in nine of ten, but about one magnetic run in fifty ended in another state."}, "notes": ["A learned potential took the relaxation's first steps, and DFT finished it. No distortion of lower symmetry was looked for, except any that an order of spins or orbitals brings, so the crystal may be unstable against one.", "The hull is built from a list of measured and predicted phases of these elements, in the same method. Most of those were relaxed by a learned potential and then loosely by DFT, which in a few left the potential's cell as it was.", "The states at the Fermi level are averaged over about 0.1 eV.", "The formation energy is relative to fcc Ca, hcp Mg and tetragonal In.", "Our list of phases has no other structure of this formula, so none was compared."], "structure": {"cell": {"a": 6.496, "c": 6.505}, "sites": [["Ca", "2d", "1/3", "2/3", 0.1398], ["Mg", "1a", 0, 0, 0], ["In", "6i", 0.1774, 0.8226, 0.6732]], "relaxed_in": "r²SCAN", "before_relaxation": {"source": "a calculated one from the Alexandria database", "space_group": "P-3m1", "cell": {"a": 6.567, "c": 6.506}, "sites": [["Ca", "2d", "1/3", "2/3", 0.1478], ["Mg", "1a", 0, 0, 0], ["In", "6i", 0.1779, 0.8221, 0.6753]]}}, "values": {"formation_energy_eV_per_atom": -0.372, "energy_above_hull_meV_per_atom": 59, "cohesive_energy_eV_per_atom": 2.62, "band_gap_eV": 0.0, "states_at_fermi_level_per_eV_per_atom": 0.35, "unenhanced_sommerfeld_coefficient_mJ_per_K2_per_mol_of_atoms": 0.83, "density_g_per_cm3": 5.54, "volume_Å3_per_atom": 26.41, "magnetic_order": "none", "dimensions_of_bonding": 3, "is_polar": false, "nearest_neighbours_Å": {"Mg–In": 2.92, "Ca–In": 3.47}, "neighbours": {"Ca": "12 In (6 at 3.47, 3 at 3.51 and 3 at 3.89 Å), 3 Mg at 3.86 Å and 3 Ca at 4.17 Å", "Mg": "6 In at 2.92 Å and 6 Ca at 3.86 Å [distorted icosahedron]", "In": "1 Mg at 2.92 Å, 6 In (2 at 3.01, 2 at 3.04 and 2 at 3.46 Å) and 4 Ca (2 at 3.47, 1 at 3.51 and 1 at 3.89 Å)"}, "lowest_mixture_of_other_formulas": [{"formula": "CaIn2", "space_group": "P6_3/mmc", "share_of_atoms": 0.667, "formation_energy_eV_per_atom": -0.594, "structure_is_from": "the Materials Project"}, {"formula": "Mg2In5", "space_group": "P4/mbm", "share_of_atoms": 0.222, "formation_energy_eV_per_atom": -0.096, "structure_is_by_analogy": true}, {"formula": "Mg3In4", "space_group": "Cmmm", "share_of_atoms": 0.111, "formation_energy_eV_per_atom": -0.123, "structure_is_by_analogy": true}], "energy_above_that_mixture_meV_per_atom": 59}, "notes_on_the_results": {"notes": ["No moments survive from a start with parallel spins."]}, "run_times": {"relaxation_and_ground_state": ["The learned potential PET-MAD, first guess at the structure, which DFT may not use (9 atoms): 12 s on 4 vCPUs (AMD EPYC).", "r²SCAN single point, 4 runs (9 atoms): from 8 s (144 k-points, light settings) to 20 s (486 k-points) on 4 vCPUs (AMD EPYC), summing to 54 s.", "r²SCAN relaxation, 2 runs (9 atoms): 10 s (180 k-points, 6 steps) and 13 s (486 k-points, 5 steps) on 16 vCPUs (AMD EPYC).", "r²SCAN single point with band energies (9 atoms, 180 k-points, bands at 126 k-points): 13 s on 16 vCPUs (AMD EPYC).", "Together these used 14 vCPU-minutes."]}}